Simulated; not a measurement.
{"formula": "Sb2S3", "space_group": "Pnma", "property": "a dopant's or impurity's charge states, levels and formation energy", "of": {"defect": "interstitial B"}, "series": ["Guests between the atoms in Sb2S3 (Pnma)", "B between the atoms in different crystals"], "results": {"r²SCAN+rVV10": {"method": {"name": "r²SCAN+rVV10 supercell at one k-point, searched from several starting structures in PBEsol, corrected for its size, and set against HSE06's band edges, with the energies of the states that are stable or nearly so from a larger supercell of 120 atoms at four k-points", "program": "VASP 6.6.1 for the supercells and the alignment of the band edges, and our DFT code for the host's permittivities, gap in HSE06 and competing phases, with our own scripts for the search, the relaxations and the size correction", "known_error": "As it's run here, against 10 measured levels of interstitials (all in Si or Ge), this method was 0.08 eV off on average, or 7% of the gap (18% at worst), where guessing mid-gap is 27% off. Any that it didn't find in the gap (2) count as at its edge. That passed our mark. The tests of the method as it's run here weren't blind: the calculation, and our rules for which values count, were refined after results on those cases had been seen, though nothing was fitted to them. Formation energies were checked only for 8 interstitial 3d metals in Si, and were 0.43 eV (16%) from measured ones on average, and mostly too low.", "formation_energies": "They are VASP's, all raised by 0.01 eV, which is our DFT code's difference from it on single points at a charge of +1, each with its own elements. That is because VASP's PAW files here are lighter."}, "values": {"host_band_gap_in_HSE06_eV": 1.83, "stable_charges": [3, 1, -1], "transition_levels": [{"charges": "+3/+1", "above_valence_band_eV": 0.85, "below_conduction_band_eV": 0.98}, {"charges": "+1/-1", "above_valence_band_eV": 1.45, "below_conduction_band_eV": 0.37}], "formation_energy_with_fermi_level_at_valence_band_top_eV": {"+3": -1.84, "+2": -0.7, "+1": -0.14, "-1": 2.77}, "formation_energy_with_fermi_level_in_mid_gap_eV": 0.77, "growth_for_these_energies": {"favours_the_defect": "most", "chemical_potentials_from_elements_at_0_K_eV": {"B": -0.45}, "in_equilibrium_with": ["elemental Sb", "solid BS from our own calculations"]}, "capture_of_a_carrier": {"check_of_the_relaxation_energy": {"method": "r²SCAN+rVV10 in VASP, on its own structures, corrected for each cell's size", "in_the_first_supercell_at_one_k_point_eV": 0.34, "in_120_atoms_with_four_k_points_eV": 0.33}, "charge_before": 2, "captures": "hole", "zero_phonon_line_eV": 1.14, "relaxation_energy_eV": 0.34, "mean_phonon_energy_meV": 21, "huang_rhys_factor": 16.3, "classical_barrier_to_nonradiative_capture_eV": 0.46, "emission_peak_if_radiative_eV": 0.79, "emission_width_at_300_K_eV": 0.32}}, "bader_charges": {"method": "Bader's partition of r²SCAN+rVV10's density in our DFT code, on VASP's structures and spins, in units of e. They are usually much smaller than formal charges.", "by_the_cell's_charge": {"+3": {"guest": 1.58, "nearest_neighbours": [{"element": "S", "count": 4, "mean_charge": -0.95, "in_the_perfect_crystal": -0.85}]}, "+1": {"guest": 1.15, "nearest_neighbours": [{"element": "S", "count": 3, "mean_charge": -0.97, "in_the_perfect_crystal": -0.88}]}, "−1": {"guest": 1.18, "nearest_neighbours": [{"element": "S", "count": 3, "mean_charge": -1.0, "in_the_perfect_crystal": -0.88}]}}}, "second_code": {"method": "Our DFT code repeated the stable states in r²SCAN+rVV10 as single points on VASP's structures and spins, with its own PAW files and its own energies of the elements. It then searched each for a lower electronic state, with the spin free and the atoms held. The structures, the band edges, any change in a larger supercell and any hydrogen-like estimate are taken from the first calculation, so those aren't checked.", "levels_above_valence_band": {"(+3/+1)": {"VASP_eV": 0.85, "dft_eV": 0.85, "difference_as_percent_of_the_gap": 0.1}, "(+1/−1)": {"VASP_eV": 1.45, "dft_eV": 1.47, "difference_as_percent_of_the_gap": 0.7}}, "formation_energy_from_the_elements_in_mid_gap": {"VASP_eV": 0.32, "dft_eV": 0.33, "difference_as_percent": 1.9}, "search_by_charge": {"+3": "It found no state more than 0.05 eV lower.", "+1": "It found no state more than 0.05 eV lower.", "−1": "It found no state more than 0.05 eV lower."}}}, "HSE06": {"method": {"name": "HSE06 supercell at one k-point, with the atoms relaxed from where r²SCAN+rVV10 left them after a search in PBEsol, and corrected for its size, with r²SCAN+rVV10's changes of energy in a larger supercell of 120 atoms at four k-points", "program": "Our DFT code, after the semilocal runs in VASP 6.6.1, with our own scripts for the search, the relaxations and the size correction", "known_error": "As it's run here, against 9 measured levels of interstitials (all in Si or Ge), this method was 0.13 eV off on average, or 12% of the gap (28% at worst), where guessing mid-gap is 26% off. Any that it didn't find in the gap (2) count as at its edge. That missed our pass mark, since it lacked over a fifth of the levels. It gave no value for 1 more. The tests of the method as it's run here weren't blind: the calculation, and our rules for which values count, were refined after results on those cases had been seen, though nothing was fitted to them."}, "values": {"host_band_gap_eV": 1.84, "stable_charges": [3, 1, -1], "transition_levels": [{"charges": "+3/+1", "above_valence_band_eV": 0.83, "below_conduction_band_eV": 1.0}, {"charges": "+1/-1", "above_valence_band_eV": 1.51, "below_conduction_band_eV": 0.33}]}}, "DD-RSH-CAM": {"method": {"name": "DD-RSH-CAM supercell at one k-point, with the atoms relaxed from where r²SCAN+rVV10 left them after a search in PBEsol, and corrected for its size, with r²SCAN+rVV10's changes of energy in a larger supercell of 120 atoms at four k-points", "program": "Our DFT code, after the semilocal runs in VASP 6.6.1, with our own scripts for the search, the relaxations and the size correction", "known_error": "As it's run here, against 9 measured levels of interstitials (all in Si or Ge), this method was 0.23 eV off on average, or 20% of the gap (54% at worst), and mostly too high, where guessing mid-gap is 26% off. Any that it didn't find in the gap (2) count as at its edge. That missed our pass mark, since it lacked over a fifth of the levels. It gave no value for 1 more. The tests of the method as it's run here weren't blind: the calculation, and our rules for which values count, were refined after results on those cases had been seen, though nothing was fitted to them."}, "values": {"host_band_gap_eV": 1.81, "stable_charges": [3, 1, -1], "transition_levels": [{"charges": "+3/+1", "above_valence_band_eV": 0.85, "below_conduction_band_eV": 0.97}, {"charges": "+1/-1", "above_valence_band_eV": 1.49, "below_conduction_band_eV": 0.32}]}}}, "agreement": "The functionals r²SCAN+rVV10, HSE06 and DD-RSH-CAM agree that this defect can turn positive (a donor level) or negative (an acceptor level), and that it is stable at a charge of +3, +1 and −1. A level counts here however deep it is, and needn't dope the crystal. Of the levels that can be compared, (+1/−1) differs most: r²SCAN+rVV10, HSE06 and DD-RSH-CAM put it 79%, 82% and 82% of the way up their gaps, and differ by 3% of the gap. These results aren't independent: the hybrids start from r²SCAN+rVV10's structures and spins, or from each other's, and try no other charge, and r²SCAN+rVV10 takes HSE06's band edges.", "formation_energy_from_the_elements_in_mid_gap": {"about": "The guest comes from its element at 0 K, and any atom that it replaces returns to its own, so no compound limits their chemical potentials. The Fermi level is in the middle of HSE06's gap, and each method has its own lowest charge there. The elements have r²SCAN's structures and magnetic orders in each method, but for weak moments and moves worth under 0.05 eV, and any change that r²SCAN found in a larger supercell is added in each. Unless it's noted otherwise, the r²SCAN and rev-vdW-DF2 values are VASP's, shifted by our DFT code's difference from it on single points in r²SCAN. The HSE06 value comes from the same code and supercells as its levels, with no dispersion forces. The rev-vdW-DF2 value comes from single points in VASP on r²SCAN's structures and spins, at each charge within 0.5 eV of the lowest in r²SCAN. HSE06's and rev-vdW-DF2's formation energies haven't been checked against measurements.", "r²SCAN+rVV10": {"program": "VASP, shifted towards our DFT code", "charge": 1, "energy_eV": 0.33}, "HSE06": {"program": "our DFT code", "charge": 1, "energy_eV": 0.33, "by_charge_with_fermi_level_at_valence_band_top_eV": {"+3": -2.25, "+1": -0.58, "−1": 2.43}}, "rev-vdW-DF2": {"program": "VASP, shifted towards our DFT code", "charge": 1, "energy_eV": 0.36}, "agreement": {"on_the_sign": "they agree", "spread_eV": 0.03, "spread_as_percent_of_the_mean_size": 9}}, "explaining_quantities": {"about": "These are for the first supercell, and the charges that came out stable, except those whose energy is only an estimate. Each functional relaxes from the last one's structure, and stops once it's predicted to gain under 8 meV more (16 in r²SCAN, after its first step), so distances may be a few hundredths of an Å off its own minimum, or still the last one's. One k-point can split bonds that should be equal, by as much as 6% for a soft centre in a narrow gap, and so a splitting of that size doesn't show a real distortion. A guest's move off its site may be false too. Orbitals are Kohn–Sham ones at the supercell's one k-point, which misses the band edges, and count from that functional's own valence-band top with no correction for the cell's charge, so they aren't transition levels. The nearest atoms needn't all be bonded.", "host_band_edges_on_r²SCAN+rVV10's_structure_with_the_mean_potentials_aligned": {"r²SCAN+rVV10": {"valence_band_top_eV": 0.0, "conduction_band_bottom_eV": 1.45}, "HSE06": {"valence_band_top_eV": -0.23, "conduction_band_bottom_eV": 1.6}}, "host_static_permittivity_in_r²SCAN_principal_values": [11.1, 76.5, 126.2], "r²SCAN+rVV10": {"moments_and_shares": "within VASP's atomic spheres", "by_charge": {"+3": {"nearest_atoms_Å": {"S": [1.92, 1.94, 1.95, 1.97]}, "largest_move_of_a_host_atom_Å": 0.6, "the_cell's_moment_μB": 0, "highest_filled_orbital": {"eV": -0.05, "percent_on_the_guest": 0}, "lowest_empty_orbital": {"eV": 1.2, "percent_on_the_guest": 1}}, "+1": {"nearest_atoms_Å": {"S": [1.9, 1.93, 1.95], "Sb": [2.34]}, "largest_move_of_a_host_atom_Å": 1.34, "the_cell's_moment_μB": 0, "highest_filled_orbital": {"eV": 0.05, "percent_on_the_guest": 5}, "lowest_empty_orbital": {"eV": 1.66, "percent_on_the_guest": 0}}, "-1": {"nearest_atoms_Å": {"S": [1.87, 1.92, 1.94], "Sb": [2.36]}, "largest_move_of_a_host_atom_Å": 1.3, "the_cell's_moment_μB": 0, "highest_filled_orbital": {"eV": 0.44, "percent_on_the_guest": 1}, "lowest_empty_orbital": {"eV": 1.73, "percent_on_the_guest": 0}}}}, "HSE06": {"moments_and_shares": "Hirshfeld's and Voronoi's, in our DFT code", "by_charge": {"+3": {"nearest_atoms_Å": {"S": [1.91, 1.93, 1.95, 1.97]}, "largest_move_of_a_host_atom_Å": 0.63, "the_cell's_moment_μB": 0, "highest_filled_orbital": {"eV": -0.08, "percent_on_the_guest": 0}, "lowest_empty_orbital": {"eV": 1.7, "percent_on_the_guest": 1}}, "+1": {"nearest_atoms_Å": {"S": [1.88, 1.93, 1.94], "Sb": [2.31]}, "largest_move_of_a_host_atom_Å": 1.35, "the_cell's_moment_μB": 0, "highest_filled_orbital": {"eV": 0.02, "percent_on_the_guest": 6}, "lowest_empty_orbital": {"eV": 2.09, "percent_on_the_guest": 0}}, "-1": {"nearest_atoms_Å": {"S": [1.86, 1.93, 1.94], "Sb": [2.33]}, "largest_move_of_a_host_atom_Å": 1.32, "the_cell's_moment_μB": 0, "highest_filled_orbital": {"eV": 0.41, "percent_on_the_guest": 1}, "lowest_empty_orbital": {"eV": 2.18, "percent_on_the_guest": 0}}}}, "DD-RSH-CAM": {"moments_and_shares": "Hirshfeld's and Voronoi's, in our DFT code", "by_charge": {"+3": {"nearest_atoms_Å": {"S": [1.91, 1.93, 1.95, 1.97]}, "largest_move_of_a_host_atom_Å": 0.63, "the_cell's_moment_μB": 0, "highest_filled_orbital": {"eV": -0.1, "percent_on_the_guest": 0}, "lowest_empty_orbital": {"eV": 1.69, "percent_on_the_guest": 1}}, "+1": {"nearest_atoms_Å": {"S": [1.88, 1.93, 1.94], "Sb": [2.32]}, "largest_move_of_a_host_atom_Å": 1.35, "the_cell's_moment_μB": 0, "highest_filled_orbital": {"eV": 0.01, "percent_on_the_guest": 6}, "lowest_empty_orbital": {"eV": 2.07, "percent_on_the_guest": 0}}, "-1": {"nearest_atoms_Å": {"S": [1.86, 1.92, 1.94], "Sb": [2.34]}, "largest_move_of_a_host_atom_Å": 1.32, "the_cell's_moment_μB": 0, "highest_filled_orbital": {"eV": 0.45, "percent_on_the_guest": 1}, "lowest_empty_orbital": {"eV": 2.16, "percent_on_the_guest": 1}}}}}, "structure": {"host": {"relaxed_in": "r²SCAN+rVV10", "relaxed_by": "our DFT code", "cell": {"a": 11.467, "b": 3.841, "c": 11.223}, "sites": [["Sb", "4c", 0.029, 0.25, 0.1735], ["Sb", "4c", 0.3524, 0.25, 0.9652], ["S", "4c", 0.0497, 0.25, 0.6223], ["S", "4c", 0.2047, 0.25, 0.3092], ["S", "4c", 0.3759, 0.25, 0.561]], "starting_structure": "a calculated one from the Materials Project"}, "defect_in_r²SCAN+rVV10": {"supercell_vectors_Å": [[0.0, 0.0, -11.223], [0.0, -11.467, 0.0], [-11.522, 0.0, 0.0]], "the_16_nearest_atoms_from_the_guest_by_charge_Å": {"+3": [["S", 0.01, 1.82, 0.61], ["S", 0.02, -1.27, 1.47], ["S", -1.63, -0.38, -1.0], ["S", 1.63, -0.39, -1.03], ["Sb", 1.98, -2.57, 0.28], ["Sb", -1.98, -2.58, 0.25], ["Sb", -0.02, -1.18, -3.16], ["Sb", -1.93, 1.19, 2.63], ["Sb", 1.93, 1.19, 2.64], ["Sb", 1.88, 3.18, -1.45], ["S", -0.02, -3.4, -2.04], ["Sb", -1.93, 3.19, -1.47], ["S", -3.85, -1.44, 1.53], ["S", 3.86, -1.43, 1.54], ["S", 0.0, 0.57, 4.39], ["S", 3.84, 2.33, 0.88]], "+1": [["S", 0.0, 1.3, -1.38], ["S", 1.61, 0.19, 1.05], ["S", -1.62, 0.19, 1.06], ["Sb", -0.02, -2.11, -1.0], ["Sb", -1.89, 2.57, 0.24], ["Sb", 1.9, 2.57, 0.23], ["S", 2.02, -1.65, -2.44], ["S", -2.05, -1.63, -2.43], ["S", 0.0, 3.19, 2.04], ["Sb", 0.02, 1.17, 3.6], ["Sb", 3.81, -0.91, -0.53], ["Sb", -3.83, -0.91, -0.52], ["S", 1.92, -3.55, 0.7], ["S", -1.96, -3.55, 0.7], ["Sb", 1.87, 0.53, -3.78], ["Sb", -1.92, 0.54, -3.79]], "-1": [["S", -0.02, 1.32, -1.33], ["S", 1.64, 0.15, 1.0], ["S", -1.62, 0.18, 1.05], ["Sb", -0.03, -2.09, -1.09], ["Sb", -1.96, 2.54, 0.15], ["Sb", 1.97, 2.54, 0.15], ["Sb", 0.02, 1.16, 3.37], ["S", 1.99, -1.58, -2.51], ["S", -2.03, -1.53, -2.51], ["S", 0.02, 3.2, 1.95], ["Sb", 3.71, -0.95, -0.8], ["Sb", -3.76, -0.95, -0.78], ["S", 1.92, -3.64, 0.57], ["S", -1.99, -3.64, 0.56], ["S", -0.02, -2.65, 3.28], ["S", -3.86, 1.42, -1.45]]}}}, "notes": {"on all the methods": ["Charges from +3 to −1 were calculated, in a supercell of 60 atoms whose images lie 11.2 Å apart. There, at one mean-value k-point, away from Γ, VASP relaxed 163 defect structures with PBEsol, and then, with r²SCAN+rVV10, the best at each charge that the defect held. A relaxation stops, often at its first step in the second functional, once it is predicted to gain under 4 meV more in the first or 8 meV in the second (16 after its first step), and that gain is counted. One that runs out of steps may have up to 50 meV left. The size correction (after Kumagai and Oba) uses a static permittivity of 11 to 126 by axis. Of the structures in PBEsol, 96 began from random places, at charges of +3, +2, +1 and −1. An earlier best structure at each such charge was also relaxed further in PBEsol, towards a tolerance of 0.2 meV. Where PBEsol left other forms near the best there, the lowest few were relaxed in r²SCAN+rVV10 too. Last, two in PBEsol began from the best structure of a nearby charge. That stage, with its finds carried to nearby charges, lowered the first supercell's own state by 0.05 eV at −1. Since the first supercell's size can decide between close structures, two more of them, at a charge of +3, were relaxed in r²SCAN+rVV10 in a larger one too. So was one that came of relaxing a winner's structure at a nearby charge in the first supercell, at a charge of +2. For the charge +3 such a structure lies 0.34 eV (18% of HSE06's gap) below the earlier choice there, and 0.04 eV above it in the first supercell. It takes that one's place in both cells. For the charge +2 such a structure lies 0.21 eV (12% of HSE06's gap) below the earlier choice there, and 0.08 eV above it in the first supercell. It began from a structure that had won at +3, and takes the earlier one's place in both cells. A structure that was replaced didn't go on to the hybrids, in which it could be the lower.", "Only its likeliest places and some random ones were calculated, so a lower one may have been missed.", "A guest that takes a host atom's site, and leaves that atom between the others, can count as this defect too, but the search often misses such forms. The values aren't compared with those of the two as separate defects, which may cost less.", "Only the nearest neighbours are listed, so longer bonds may be left out.", "Every value leaves out spin–orbit coupling, which in r²SCAN+rVV10 narrows the host's gap by 0.06 eV (4%).", "The host was relaxed with its symmetry kept. On a coarser k-mesh that both codes took, VASP's gap with the supercell's PAW files differs from our DFT code's in HSE06 by −0.042 eV (−2.3%), and in DD-RSH-CAM by −0.082 eV (−4.5%). The conduction-band bottom is set by our DFT code's gap, so depths below it from VASP's cells would change by as much against VASP's own.", "DD-RSH-CAM's share of exact exchange comes from the electronic permittivity in r²SCAN, and wasn't made self-consistent. Fitted to the screening in the random-phase approximation on r²SCAN's bands, its inverse range is 1.24 Å⁻¹.", "The search can still miss a lower structure. In 91 settled defects of a random sample, twelve further random starting structures at each charge that they held lowered the least energy at some Fermi level by over 0.1 eV in 11, in r²SCAN's first supercell. The median of those falls was 0.4 eV (17% of the gap), and the largest 1.9 eV. Counting unstable charges too, 27 of 424 states fell by over 0.1 eV. This record's search had one more round than was tested there, and how often that still misses a structure wasn't measured.", "At a charge of −1, the search's last stage replaced its earlier state, for a gain of under 0.5 eV. That earlier state could still be the lower in a larger supercell or a hybrid.", "To scale any error here, 0.1 eV is 5.5% of this crystal's gap in HSE06. The tests and other runs of ours that the methods' notes cite mostly used earlier builds of the programs."], "on r²SCAN+rVV10": ["Aligned by the mean electrostatic potential, HSE06's valence-band top lies 0.23 eV below r²SCAN+rVV10's, and its conduction-band bottom 0.15 eV above r²SCAN+rVV10's, whose gap is 1.45 eV with the supercell's settings. Unless it is said below, a deep level stays put while those edges move, so its depth changes by that edge's shift.", "With r²SCAN+rVV10, VASP also relaxed the states that are stable or nearly so in a larger supercell, of 120 atoms whose images lie 16.0 Å apart, and corrected them likewise. That changed their energies by −0.04 eV at +3, −0.14 eV at +2, −0.01 eV at +1 and −0.20 eV at −1. In that cell they and the perfect crystal were last relaxed with four k-points in place of one, which by itself changed their energies by up to 0.01 eV. The results include those changes, while the structures and the relaxation that follows a capture are the first cell's. Any other charge takes the change of the nearest one that was repeated, or of that one's earlier structure where the larger cell chose another. Counting from the valence-band top, and with the structures that the larger cell chose, the first cell alone gave (+3/+1) at 0.84 eV; (+1/−1) at 1.55 eV.", "The level (+3/+1) takes more than one electron at once (negative U), and there the charge +2 lies 0.29 eV higher. The level (+1/−1) takes more than one electron at once (negative U), and there the charge 0 lies 0.37 eV higher by a hydrogen-like estimate.", "At a charge of +3, it has 4 S at 1.92 to 1.97 Å. At a charge of +1, it has 3 S at 1.90 to 1.95 Å, and one Sb atom has moved 1.3 Å away from it. At a charge of −1, it has 3 S at 1.87 to 1.94 Å, and one Sb atom has moved 1.3 Å away from it.", "From its element at 0 K, whatever else that would form, it costs 0.45 eV less.", "At a charge of +2 the defect can capture a hole from the valence-band top, which frees 1.14 eV. The atoms then move, by 3.3 amu^½ Å in mass-weighted distance, and give 0.34 eV to phonons, so the emission peaks at 0.79 eV. Of that relaxation, 0.14 eV is the correction for the cell's size, mostly for the ions' polarisation beyond it. The motion and its forces are only those within the cell. By the forces that set off that motion, the phonons' mean energy is 21 meV, and so the Huang–Rhys factor is 16. That makes the band 0.20 eV wide at half its height in the cold, and 0.32 eV at 300 K. The two states' parabolas cross 0.46 eV up, which is the classical barrier to capture without light. Any error in HSE06's gap passes into these energies. This capture is at the level (+3/+2), 1.14 eV above the valence-band top and 0.69 eV below the conduction-band bottom. That isn't among the levels above, since the state at a charge of +2 misses being stable by 0.29 eV where it comes nearest. In that state, with one unpaired electron and 52% of the atoms' spin on one Sb, it has 4 S at 1.92 to 1.96 Å. Stiff modes rule the phonons' mean energy, so the Huang–Rhys factor is a lower bound. In our tests of an earlier version of this method in GaN, emission peaks were 0.15 to 0.9 eV too low, or 4 to 26% of its gap.", "With the Fermi level less than 0.61 eV above the valence-band top its energy is below zero, so it would form until it had pushed the Fermi level back.", "The chemical potentials rest on energies at 0 K in r²SCAN+rVV10, by our DFT code, of the elements, the host and any competing phases, each relaxed within its symmetry and searched for lower magnetic states in small cells. Those phases were picked from lists of known and predicted crystals by earlier calculations and learned potentials' estimates, so one may have been missed. Unmeasured cells that seem to be only the host with a little of the guest weren't counted.", "The potentials depend on a compound of which our lists have no measured structure. If it isn't really so stable, the defect would usually cost less."], "on HSE06": ["Our DFT code then relaxed the perfect cell and four of the defect's structures in HSE06, on the same lattice but without dispersion forces. The perfect cell's atoms moved by up to 0.03 Å, which gained 0.14 eV, and the defect's structures were given the same moves beforehand. The valence-band top and the gap of 1.84 eV are HSE06's by our DFT code for the crystal's own cell, whose atoms were relaxed likewise, but on a k-mesh and with its symmetry kept. That widened the gap by 0.01 eV.", "At each structure's end our DFT code searched for a lower electronic state, with the net spin free. The atoms were held in that search, so it can miss a state that is lower only once they have moved. For the states that count it found none more than 0.03 eV lower.", "With r²SCAN+rVV10, VASP also relaxed the states that are stable or nearly so in a larger supercell, of 120 atoms whose images lie 16.0 Å apart, and corrected them likewise. That changed their energies by −0.04 eV at +3, −0.14 eV at +2, −0.01 eV at +1 and −0.20 eV at −1. In that cell they and the perfect crystal were last relaxed with four k-points in place of one, which by itself changed their energies by up to 0.01 eV. HSE06 wasn't run in that cell, and its energies at those charges are given the same changes. Any other charge takes the change of the nearest one that was repeated, or of that one's earlier structure where the larger cell chose another.", "As the Fermi level rises through the gap, the defect's charge goes from +3 to +1, then −1. (+3/+1) lies 0.83 eV above the valence-band top and 1.00 eV below the conduction-band bottom. It takes more than one electron at once (negative U), and there the charge +2 lies 0.34 eV higher. (+1/−1) lies 1.51 eV above the valence-band top and 0.33 eV below the conduction-band bottom. It takes more than one electron at once (negative U), and there the charge 0 lies 0.32 eV higher by a hydrogen-like estimate.", "Counting from the valence-band top, the study from r²SCAN+rVV10's energies, in HSE06's gap of 1.83 eV on r²SCAN's structure, has (+3/+1) at 0.85 eV; (+1/−1) at 1.45 eV.", "At a charge of +3, it has 4 S at 1.91 to 1.97 Å. At a charge of +1, it has 3 S at 1.88 to 1.94 Å, and one Sb atom has moved 1.3 Å away from it. At a charge of −1, it has 3 S at 1.86 to 1.94 Å, and one Sb atom has moved 1.3 Å away from it.", "The defect's own relaxation in HSE06 gained 0.04 eV at +3, 0.04 eV at +2, 0.01 eV at +1 and 0.07 eV at −1.", "The following capture's numbers are only for information, and aren't settled, since one of its two states isn't counted as stable. At a charge of +2 the defect can capture a hole from the valence-band top, which frees 1.17 eV. The atoms then move, by 3.9 amu^½ Å in mass-weighted distance, and give 0.37 eV to phonons, so the emission peaks at 0.80 eV. Of that relaxation, 0.13 eV is the correction for the cell's size, mostly for the ions' polarisation beyond it. The motion and its forces are only those within the cell. By the forces that set off that motion, the phonons' mean energy is 22 meV, and so the Huang–Rhys factor is 17. That makes the band 0.21 eV wide at half its height in the cold, and 0.34 eV at 300 K. The two states' parabolas cross 0.43 eV up, which is the classical barrier to capture without light. Any error in HSE06's gap passes into these energies. This capture is at the level (+3/+2), 1.17 eV above the valence-band top and 0.67 eV below the conduction-band bottom. That isn't among the levels above, since the state at a charge of +2 misses being stable by 0.34 eV where it comes nearest. In that state, with one unpaired electron and 51% of the atoms' spin on one Sb, it has 4 S at 1.91 to 1.97 Å."], "on DD-RSH-CAM": ["Our DFT code then relaxed the perfect cell and four of the defect's structures in DD-RSH-CAM, on the same lattice but without dispersion forces. The perfect cell's atoms moved by up to 0.03 Å, which gained 0.10 eV, and the defect's structures were given the same moves beforehand. The valence-band top and the gap of 1.81 eV are DD-RSH-CAM's by our DFT code for the crystal's own cell, whose atoms were relaxed likewise, but on a k-mesh and with its symmetry kept. That widened the gap by 0.01 eV. DD-RSH-CAM's share of exact exchange falls from 100% at short range to 9% at long range, which is the inverse of the crystal's electronic permittivity, and is half way between at 0.4 Å.", "At each structure's end our DFT code searched for a lower electronic state, with the net spin free. The atoms were held in that search, so it can miss a state that is lower only once they have moved. For the states that count it found none more than 0.03 eV lower.", "With r²SCAN+rVV10, VASP also relaxed the states that are stable or nearly so in a larger supercell, of 120 atoms whose images lie 16.0 Å apart, and corrected them likewise. That changed their energies by −0.04 eV at +3, −0.14 eV at +2, −0.01 eV at +1 and −0.20 eV at −1. In that cell they and the perfect crystal were last relaxed with four k-points in place of one, which by itself changed their energies by up to 0.01 eV. DD-RSH-CAM wasn't run in that cell, and its energies at those charges are given the same changes. Any other charge takes the change of the nearest one that was repeated, or of that one's earlier structure where the larger cell chose another.", "As the Fermi level rises through the gap, the defect's charge goes from +3 to +1, then −1. (+3/+1) lies 0.85 eV above the valence-band top and 0.97 eV below the conduction-band bottom. It takes more than one electron at once (negative U), and there the charge +2 lies 0.32 eV higher. (+1/−1) lies 1.49 eV above the valence-band top and 0.32 eV below the conduction-band bottom. It takes more than one electron at once (negative U), and there the charge 0 lies 0.32 eV higher by a hydrogen-like estimate.", "Counting from the valence-band top, the study from r²SCAN+rVV10's energies, in HSE06's gap of 1.8 eV, has (+3/+1) at 0.85 eV; (+1/−1) at 1.45 eV. That puts (+3/+1) 0.98 eV and (+1/−1) 0.37 eV below HSE06's conduction-band bottom.", "At a charge of +3, it has 4 S at 1.91 to 1.97 Å. At a charge of +1, it has 3 S at 1.88 to 1.94 Å, and one Sb atom has moved 1.3 Å away from it. At a charge of −1, it has 3 S at 1.86 to 1.94 Å, and one Sb atom has moved 1.3 Å away from it.", "The defect's own relaxation in DD-RSH-CAM gained 0.03 eV at +3, 0.03 eV at +2, 0.01 eV at +1 and 0.05 eV at −1.", "The following capture's numbers are only for information, and aren't settled, since one of its two states isn't counted as stable. At a charge of +2 the defect can capture a hole from the valence-band top, which frees 1.17 eV. The atoms then move, by 3.7 amu^½ Å in mass-weighted distance, and give 0.34 eV to phonons, so the emission peaks at 0.83 eV. Of that relaxation, 0.13 eV is the correction for the cell's size, mostly for the ions' polarisation beyond it. The motion and its forces are only those within the cell. By the forces that set off that motion, the phonons' mean energy is 21 meV, and so the Huang–Rhys factor is 16. That makes the band 0.20 eV wide at half its height in the cold, and 0.32 eV at 300 K. The two states' parabolas cross 0.50 eV up, which is the classical barrier to capture without light. Any error in DD-RSH-CAM's gap passes into these energies. This capture is at the level (+3/+2), 1.17 eV above the valence-band top and 0.64 eV below the conduction-band bottom. That isn't among the levels above, since the state at a charge of +2 misses being stable by 0.32 eV where it comes nearest. In that state, with one unpaired electron and 48% of the atoms' spin on one Sb, it has 4 S at 1.91 to 1.97 Å."]}, "run_times": ["HSE06 single point, with a search for lower states, in our DFT code, 2 runs (60 to 61 atoms): 65 to 433 s each on 8 vCPUs (AMD EPYC, Intel Xeon).", "HSE06 relaxation, with a search for lower states, in our DFT code, 5 runs (60 to 61 atoms): 150 to 499 s each on 8 vCPUs (AMD EPYC, Intel Xeon).", "HSE06 band edges of the host in our DFT code, 2 runs (20 atoms): 21 to 49 s each on 16 vCPUs (AMD EPYC, Intel Xeon).", "HSE06 relaxation of the host's own cell in our DFT code (20 atoms): 162 s on 8 vCPUs (Intel Xeon).", "DD-RSH-CAM single point, with a search for lower states, in our DFT code, 2 runs (60 to 61 atoms): 86 to 259 s each on 8 vCPUs (AMD EPYC).", "DD-RSH-CAM relaxation, with a search for lower states, in our DFT code, 5 runs (60 to 61 atoms): 231 to 1,037 s each on 8 vCPUs (AMD EPYC, Intel Xeon).", "DD-RSH-CAM band edges of the host in our DFT code, 2 runs (20 atoms): 25 to 55 s each on 16 vCPUs (AMD EPYC, Intel Xeon).", "DD-RSH-CAM relaxation of the host's own cell in our DFT code (20 atoms): 129 s on 8 vCPUs (AMD EPYC).", "HSE06 single point of a reference in our DFT code (12 atoms): 18 s on 8 vCPUs (AMD EPYC).", "r²SCAN+rVV10 single point, with a search for lower states, in our DFT code, 4 runs (60 to 61 atoms): 31 to 132 s each on 8 vCPUs (AMD EPYC, Intel Xeon).", "r²SCAN+rVV10 single point of a reference in our DFT code (12 atoms): 3 s on 8 vCPUs (AMD EPYC)."]}